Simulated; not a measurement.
{"formula": "AgHf2S4", "space_group": "Fd-3m", "property": "band gap", "method": {"name": "HSE06, without phonons or spin–orbit coupling", "program": "dft", "known_error": "In our tests HSE06 closed several narrow gaps, of up to 0.3 eV, and an optical one of 0.75 eV. A zero can also be false where the real crystal has a lower symmetry."}, "notes": ["The calculation keeps the crystal's symmetry, so it could miss a gap that needs orbitals or charges to order, or atoms to pair."], "structure": {"origin_choice": 2, "cell": {"a": 10.639}, "sites": [["Ag", "8a", 0.125, 0.125, 0.125], ["Hf", "16d", 0.5, 0.5, 0.5], ["S", "32e", 0.2592, 0.2592, 0.2592]], "relaxed_in": "r²SCAN", "starting_structure": "a guess, made by putting other elements into a structure that a learned potential had relaxed, and scaling its cell"}, "values": {"band_gap_eV": 0.0}, "ground_state": {"method": "r²SCAN", "program": "dft", "energy_above_hull_meV_per_atom": 98, "band_gap_eV": 0.0, "band_gap_with_spin_orbit_eV": 0.0, "magnetic_order": "none"}, "run_times": {"this_property": ["HSE06 single point with band energies (14 atoms, 4×4×4 k-mesh, bands at 2 k-points): 58 s on 16 vCPUs (Intel Xeon).", "HSE06 single point (14 atoms, 4×4×4 k-mesh): 28 s on 16 vCPUs (Intel Xeon).", "Together these used 23 vCPU-minutes."]}}